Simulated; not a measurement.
{"what": "the Zr 3d XPS line, atom by atom", "series": ["the Zr 3d line in this stack, by the atom's bonds and depth, with typical atoms of the commonest and the most unlike bondings"], "stack": "orthorhombic Hf₀.₅Zr₀.₅O₂ between W(001) electrodes", "model": "The clean cell has 258 atoms and an area of 133 Å², with sides of 11.4 and 11.7 Å. It repeats the electrode and the oxide with no vacuum, so it's a shorted capacitor with two interfaces, whose outer planes of metal are 18.3 Å apart. The electrode is 6 atomic planes of bcc W(001). It's strained by +3.0% and −1.2% in the plane, to fit the oxide, which has r²SCAN's lattice. The oxide has its exact formula, with no further oxygen for the electrode. Its interior is polarised across the layers, from interface 2 towards interface 1, and its planes of Hf and Zr alternate. From interface 1 to 2, its planes of 10 cations have 10, 20, 20, 20, 20, 18 and 12 O atoms before, between and after them. At interface 2 the electrode has drawn O outwards, so that the oxide's outer layers there are rebuilt and have O vacancies of their own. The learned potential PET-MAD annealed its faces from 2200 K, with springs that kept the electrode whole and the layers from mixing. r²SCAN took the lowest of 3 such stacks, tried 14 local disturbances on it (none of the last round lowered it by over 0.06 eV), and relaxed its atoms and period. It is one model, and a real interface has many structures.", "method": "XPS binding energies by ΔSCF in VASP 6.6.1, with plane waves to 420 eV and PAW potentials, in the meta-GGA r²SCAN, the meta-GGA LAK and the GGA PBEsol, each self-consistent. A binding energy is the total energy with one core electron taken from one atom, less the ground state's, with the atoms held. The valence electrons relax about the hole. The hole is spherical and has no spin, and the other core electrons are frozen, so there are no multiplets, spin–orbit splittings, satellites or widths. The structures were relaxed beforehand in our DFT code's r²SCAN. The runs have the one k-point (¼, ¼, 0), 0.2 eV of Gaussian smearing and no spin. The electron goes to the Fermi level, so the cell stays neutral. The hole's periodic images are removed by this study's own model of a Gaussian charge between grounded plates, with the oxide's calculated optical permittivity. The metal's electrons screen the hole, partly on its own atom, whose gain is counted in the bands within about 1 eV of the Fermi level. Holes are made only in the metal and within about 5.5 Å of it, since in so small a cell a further one and its images can pull the oxide's conduction band down to the Fermi level. The PAW files are Hf_sv_GW, O, W_sv_GW and Zr_sv. Where mixing didn't settle, a run went on by direct minimisation, and any error from FEXCP is that first try's.", "known_errors": "Against measurements, this study's HSE06 values (r²SCAN's at metals) were off on average by 0.32 eV (28.4%) in 55 shifts of atoms at interfaces or defects (with the right sign in 50 of the 51 of 0.3 eV or more), 0.33 eV (12.1%) in 16 shifts between layers (with the right sign in 16 of the 16 of 0.3 eV or more) and 0.42 eV (42% of a typical shift of 1 eV) in 38 lines counted from another element's or from a metal's Fermi level. Our marks are 25% with nine right signs in ten for each of the first two groups, and 0.5 eV for the third. By those, the first misses. Without GeO₂'s values, whose miss led us to change Ge's PAW file, the first group was 0.29 eV (26.6%) off, and the first misses. 49 more measured values have no calculated one. A measured peak's assignment to a bonding is itself often inferred, and some were measured on another shell, as Ga's and Ge's 3d. As a test of the frozen core, HSE06's shifts between gas molecules were set against all-electron ΔSCF in PySCF: Zr 3d was, in one shift, 0.09 eV (4%) too large. The oxide's binding energies include this model's interface dipole, and are probably too high: against 18 measurements, such stacks' barriers for electrons in our DFT code's HSE06 were 0.8 eV off on average (25%) with oxidised interfaces and 1.3 eV (42%) with stoichiometric ones, mostly too low. In r²SCAN, in two stacks on Ru, a 4 × 4 mesh of k-points lowered the metal's line by 0.12 to 0.13 eV, which can be most of a metal atom's shift, and six of the oxide's by up to 0.06 eV (6% of a shift of 1 eV). In four stacks, twice the area moved eight of the oxide's lines by −0.07 to +0.12 eV. It raised most those whose hole draws part of an electron into the oxide, as happens where the barrier is low. ", "notes": ["No value is given where the hole and its periodic images pull an empty level of the oxide down to the Fermi level, and so draw electrons from the metal, which sudden photoemission need not do. That is so in r²SCAN, LAK and PBEsol for Zr128, Zr122 and Zr126.", "A hole within 3.5 Å of the metal can take much of an electron from it. Its value is then that of this well-screened state, which lies up to about 1 eV under the poorly screened one, may hold only part of the line's intensity, and doesn't count in a mean line. That is so in r²SCAN, LAK and PBEsol for Zr242, Zr241 and Zr245."], "conventions": "A shift is positive where the binding energy is higher, and counts from a layer's mean line in the clean stack: Zr 3d from that of the orthorhombic Hf₀.₅Zr₀.₅O₂. A mean line is that of the layer's regular inner atoms, with their mean initial state and the mean screening of up to three of them. In the oxide they are those 3 to 5.5 Å from the metal, which screens them more than it would a thick film, and so unevenly that this zero is uncertain by a few tenths of an eV. A shift's initial-state part is that of the core's Kohn–Sham level in the ground state, and its final-state part is the rest, which comes from how the hole is screened. Each binding energy is calculated as a difference from the same line in a gas. A shift uses no measured value. Bader charges are our DFT code's, in r²SCAN, without the hole. Atoms keep their numbers in the clean stack. A depth counts from the plane that divides two layers, which an interface's own atoms can lie on either side of.", "mean_lines": [{"line": "Zr 3d", "layer": "orthorhombic Hf₀.₅Zr₀.₅O₂", "inner_atoms": 15, "of_which_a_hole_counts_in_the_mean": 0, "shift_eV": "the zero", "standard_deviation_of_their_initial_state_shifts_in_PBEsol_eV": 0.31}], "atoms_with_a_hole": [{"atom": "Zr122", "place": "4.9 Å into the orthorhombic Hf₀.₅Zr₀.₅O₂ from the electrode's outer plane at interface 1", "bonds_angstrom": {"O112": 2.014, "O111": 2.068, "O101": 2.103, "O132": 2.18, "O129": 2.225, "O142": 2.254, "O99": 2.297}, "bader_charge": 2.68}, {"atom": "Zr126", "place": "5.1 Å into the orthorhombic Hf₀.₅Zr₀.₅O₂ from the electrode's outer plane at interface 1", "bonds_angstrom": {"O115": 2.035, "O105": 2.043, "O102": 2.143, "O136": 2.147, "O131": 2.154, "O146": 2.204, "O116": 2.234}, "bader_charge": 2.66}, {"atom": "Zr128", "place": "5.1 Å into the orthorhombic Hf₀.₅Zr₀.₅O₂ from the electrode's outer plane at interface 1", "bonds_angstrom": {"O118": 2.082, "O137": 2.088, "O148": 2.089, "O117": 2.154, "O133": 2.155, "O107": 2.253, "O104": 2.289}, "bader_charge": 2.69}, {"atom": "Zr242", "place": "3.5 Å into the orthorhombic Hf₀.₅Zr₀.₅O₂ from the electrode's outer plane at interface 2", "bonds_angstrom": {"O250": 1.896, "O232": 1.988, "O222": 2.044, "O219": 2.074, "O221": 2.095}, "bader_charge": 2.59, "Zr 3d binding energy from the Fermi level, less that of gaseous ZrF₄ from the vacuum, eV": {"r²SCAN": -9.37, "LAK": -9.3, "PBEsol": -9.33}, "its_gain_of_electrons_with_the_hole_in_r²SCAN": 0.72}, {"atom": "Zr241", "place": "3.1 Å into the orthorhombic Hf₀.₅Zr₀.₅O₂ from the electrode's outer plane at interface 2", "bonds_angstrom": {"O233": 2.071, "O254": 2.12, "O229": 2.122, "O232": 2.125, "O256": 2.165, "O220": 2.401}, "bader_charge": 2.5, "Zr 3d binding energy from the Fermi level, less that of gaseous ZrF₄ from the vacuum, eV": {"r²SCAN": -9.43, "LAK": -9.37, "PBEsol": -9.31}, "its_gain_of_electrons_with_the_hole_in_r²SCAN": 0.73}, {"atom": "Zr245", "place": "2.1 Å into the orthorhombic Hf₀.₅Zr₀.₅O₂ from the electrode's outer plane at interface 2", "bonds_angstrom": {"O235": 2.112, "O258": 2.127, "O249": 2.145, "O253": 2.2, "O257": 2.311, "W15": 3.58}, "bader_charge": 2.35, "Zr 3d binding energy from the Fermi level, less that of gaseous ZrF₄ from the vacuum, eV": {"r²SCAN": -10.24, "LAK": -10.21, "PBEsol": -10.05}, "its_gain_of_electrons_with_the_hole_in_r²SCAN": 0.87}], "PBEsol's initial-state shifts of all the Zr atoms, with no hole": [{"layer": "orthorhombic Hf₀.₅Zr₀.₅O₂", "bonded_to": "five O", "atoms": 1, "mean_eV": -0.59}, {"layer": "orthorhombic Hf₀.₅Zr₀.₅O₂", "bonded_to": "six O", "atoms": 7, "mean_eV": -0.25, "range_eV": [-0.48, -0.08]}, {"layer": "orthorhombic Hf₀.₅Zr₀.₅O₂", "bonded_to": "seven O", "atoms": 20, "mean_eV": 0.1, "range_eV": [-0.36, 0.45]}, {"layer": "orthorhombic Hf₀.₅Zr₀.₅O₂", "bonded_to": "five O and one W", "atoms": 2, "mean_eV": -0.47, "range_eV": [-0.7, -0.24]}], "median minutes for one hole on 32 CPUs, with each functional starting from the last one's orbitals": {"PBEsol": 11.5, "r²SCAN": 15.4, "LAK": 11.7}, "run_times": ["single points of the ground state in VASP, in PBEsol, then r²SCAN, then LAK (258 atoms): 1,682 s on 32 vCPUs (AMD EPYC).", "single points with a core hole in VASP, in PBEsol, then r²SCAN, then LAK, 6 runs (258 atoms): 1,385 to 5,811 s each on 32 vCPUs (AMD EPYC, Intel Xeon)."]}